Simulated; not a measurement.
{"formula": "LaScGe2O7", "space_group": "C2", "property": "Pockels effect", "method": {"name": "r²SCAN perturbation theory for χ⁽²⁾, the Raman tensors, the Born charges and the vibrations at Γ, in a clamped cell at 0 K and at low optical frequency", "program": "The DFT code, with our own scripts for combining those by Veithen, Gonze and Ghosez's formula", "known_error": "In our tests on ten bulk crystals with gaps over 1.5 eV in r²SCAN, a main entry was typically 16% from the measured one and 0.6 to 1.3 times it, but three or four times off against films of AlN and GaN, and other entries were rougher."}, "notes": ["r is in Voigt's notation, with x along a, y along b and z normal to both. Symmetry gives the entries that aren't listed, and all change sign in the inverted crystal.", "Each largest value is over all polarisations of the light and directions of the field. The field's sense, which isn't given, is the one that makes r positive, and its parts' signs follow that.", "A field E changes the refractive index n by −n³rE/2.", "The electrons' and the ions' parts are given for the six largest entries only.", "The remaining notes are on the crystal's structure and ground state.", "The gap in r²SCAN is typically 20 to 30% too narrow, by our tests."], "values": {"largest_r_pm_per_V": 1.81, "largest_n3r_pm_per_V": 11.6, "largest_n3r_over_the_permittivity_along_the_field_pm_per_V": 1.1, "of_the_largest_r": {"light_polarised": "at θ = 32° from z and φ = 161° from x", "field": "at θ = 78° from z and φ = 91° from x", "electrons_part_pm_per_V": 0.17, "ions_part_pm_per_V": 1.65, "clamped_permittivity_along_the_field": 10.6, "vibrations_that_give_most": [{"frequency_cm-1": 134, "part_pm_per_V": 0.91, "kinetic_energy": "37% on La, 36% on O and 22% on Ge"}, {"frequency_cm-1": 283, "part_pm_per_V": 0.73, "kinetic_energy": "53% on Sc, 34% on O and 11% on Ge"}, {"frequency_cm-1": 440, "part_pm_per_V": 0.62, "kinetic_energy": "62% on O and 38% on Ge"}]}, "of_the_largest_n3r": {"light_polarised": "at θ = 35° from z and φ = 149° from x", "field": "at θ = 69° from z and φ = 92° from x", "refractive_index": 1.858, "r_pm_per_V": 1.81, "electrons_part_pm_per_V": 0.16, "ions_part_pm_per_V": 1.66, "vibrations_that_give_most": [{"frequency_cm-1": 134, "part_pm_per_V": 0.85, "kinetic_energy": "37% on La, 36% on O and 22% on Ge"}, {"frequency_cm-1": 283, "part_pm_per_V": 0.67, "kinetic_energy": "53% on Sc, 34% on O and 11% on Ge"}]}, "of_the_largest_n3r_over_the_permittivity": {"light_polarised": "at θ = 32° from z and φ = 180° from x", "field": "along b", "refractive_index": 1.856, "r_pm_per_V": 1.81, "electrons_part_pm_per_V": 0.17, "ions_part_pm_per_V": 1.64, "clamped_permittivity_along_the_field": 10.5, "vibrations_that_give_most": [{"frequency_cm-1": 134, "part_pm_per_V": 0.94, "kinetic_energy": "37% on La, 36% on O and 22% on Ge"}, {"frequency_cm-1": 283, "part_pm_per_V": 0.77, "kinetic_energy": "53% on Sc, 34% on O and 11% on Ge"}]}, "r_pm_per_V": {"r32": -1.4, "r43": -1.09, "r61": 0.75, "r52": 0.7, "r12": -0.63, "r41": 0.59, "r63": 0.41, "r22": -0.39}, "electrons_parts_pm_per_V": {"r32": -0.08, "r43": -0.07, "r61": 0.23, "r52": 0.2, "r12": 0.22, "r41": 0.2}, "ions_parts_pm_per_V": {"r32": -1.32, "r43": -1.02, "r61": 0.52, "r52": 0.5, "r12": -0.85, "r41": 0.39}, "refractive_indices_for_light_polarised": {"at θ = 20° from z and φ = 180° from x": 1.853, "along b": 1.893, "at θ = 70° from z and φ = 0° from x": 1.924}}, "structure": {"cell": {"a": 7.082, "b": 8.912, "c": 4.857, "beta": 100.08}, "sites": [["La", "2a", 0, 0, 0], ["Sc", "2a", 0, 0.5963, 0], ["Ge", "4c", 0.2228, 0.2788, 0.4229], ["O", "2b", 0, 0.2075, 0.5], ["O", "4c", 0.115, 0.7853, 0.2654], ["O", "4c", 0.1969, 0.4443, 0.228], ["O", "4c", 0.2242, 0.6298, 0.7859]], "relaxed_in": "r²SCAN", "starting_structure": "a calculated one from the Alexandria database"}, "ground_state": {"method": "r²SCAN", "program": "dft", "energy_above_hull_meV_per_atom": 10, "magnetic_order": "none"}, "notes_on_the_results": {"notes": ["The electrons' response keeps r²SCAN's own gap, which is about 4.7 eV on its k-mesh, though a mesh can miss the band edges. The cell is clamped, as above its acoustic resonances, so the part that a piezoelectric strain adds is left out."]}, "run_times": {"this_property": ["r²SCAN DFPT Raman tensors and χ⁽²⁾ with their ground state (11 atoms, 36 k-points, 80-point k-mesh for the density and further k-points of its own for the field's response): 31 s on 16 vCPUs (AMD EPYC).", "r²SCAN DFPT Γ-point phonons, permittivity and Born charges with their ground state (11 atoms, 75 k-points, further k-points of its own for the field's response): 29 s on 16 vCPUs (AMD EPYC).", "Together these used 16 vCPU-minutes."]}}